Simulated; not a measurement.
{"series": "on α-cristobalite SiO₂(101) with 4.9 single silanols per nm²: first MgCp₂ binds at O–H and loses Cp as CpH; and in this step HY replaces the grafted group's Cp with Y, releasing CpH", "what_changes": "the molecule HY", "about": "These values are gathered from the members' own records, and the series may have further members that aren't given here. A pair of members is compared in the methods that have both. The methods disagree on it if two put it in opposite orders, each by more than any stated margin, and it's otherwise too close to tell if one is within that margin. Signs are counted likewise. A percentage is null where the mean size is within the margin. Agreement between methods doesn't show that they're right.", "quantities": [{"quantity": "the barrier from the lowest earlier minimum on the surface to the saddle, in eV", "methods_and_checks": ["Plane-wave PAW DFT on slabs in VASP 6.6.1, with no zero-point terms. A learned potential proposed the structures, r²SCAN+rVV10 converged them, and any other method is a single point on those. This sort of step missed our check against measurements. Against 4 measured apparent activation energies, of silanes with silica's OH and of water with Al–CH₃, with zero-point terms added, r²SCAN+rVV10 was off by 0.27 eV on average (31% of their mean size), and too low in 2. On the same structures the error was 0.26 eV (30%) in HSE06-D3(BJ), 0.28 eV (33%) in rev-vdW-DF2, 0.48 eV (56%) in RPBE. Of 5 differences over 0.3 eV between those cases, r²SCAN+rVV10 had the right sign in 3, and was off by 0.45 eV (55%) on average. One reference was measured in supercritical CO₂, and one is our slope through two measured rates. No barrier of a metal precursor, or on a nitride, was checked. As a rough test of energies, one molecule's ligand exchanges in r²SCAN+rVV10 released this share of a whole cycle's measured heat, which includes the film's condensation: 72% for Al₂O₃. These checks, and any counts of repeated searches, are from calculations in our DFT code, another code. On our DFT code's structures for 81 cases, VASP's barriers and energies differed from that code's by a mean 0.016 eV in r²SCAN+rVV10 (1.4% of their mean size), by 0.009 eV or less in HSE06-D3(BJ) and RPBE (under 1%), and by 0.031 eV in rev-vdW-DF2 (3%). In the 38 quickest of 64 cases that were repeated whole, r²SCAN+rVV10's values differed by a median 0.013 eV (1%). But three of those searches ended with another path or site, and had values up to fourfold, or 1.5 eV, apart. RPBE has no dispersion term, so can put a state that dispersion binds, as it does a large adsorbed molecule, far too high. The methods' agreement is therefore also counted without it. A value “on a cluster” is a hybrid's on the slab, corrected to the named method on a cluster that is cut from it, and so isn't independent of that hybrid's."], "members": [{"member": "H₂", "r²SCAN+rVV10": 1.15, "CCSD(T) on a cluster": 1.35, "HSE06-D3(BJ)": 1.15, "rev-vdW-DF2": 1.07, "RPBE": 0.96, "ωB97M-V on a cluster": 1.32}, {"member": "H₂O₂", "note": "Its own record lists a doubt.", "r²SCAN+rVV10": 0.44, "HSE06-D3(BJ)": 0.5, "rev-vdW-DF2": 0.32, "RPBE": 0.24, "ωB97M-V on a cluster": 0.6}, {"member": "N₂H₄", "note": "Its value was withheld."}], "agreement": {"margin": 0.03, "all methods but CCSD(T) on a cluster and RPBE and ωB97M-V on a cluster": {"on_each_member's_sign": {"agree": 2, "disagree": 0}, "on_each_pair's_order": {"agree": 1, "disagree": 0}}, "all methods": {"on_each_member's_sign": {"agree": 2, "disagree": 0}, "on_each_pair's_order": {"agree": 1, "disagree": 0}}, "HSE06-D3(BJ) against r²SCAN+rVV10": {"on_each_member's_sign": {"agree": 2, "disagree": 0}, "on_each_pair's_order": {"agree": 1, "disagree": 0}, "mean_difference": 0.03, "mean_absolute_difference_as_percent_of_the_mean_size": 3.8, "mean_absolute_difference_in_changes_between_members_as_percent_of_their_mean_size": 8.5}, "rev-vdW-DF2 against r²SCAN+rVV10": {"on_each_member's_sign": {"agree": 2, "disagree": 0}, "on_each_pair's_order": {"agree": 1, "disagree": 0}, "mean_difference": -0.1, "mean_absolute_difference_as_percent_of_the_mean_size": 12.6, "mean_absolute_difference_in_changes_between_members_as_percent_of_their_mean_size": 5.6}, "RPBE against r²SCAN+rVV10": {"on_each_member's_sign": {"agree": 2, "disagree": 0}, "on_each_pair's_order": {"agree": 1, "disagree": 0}, "mean_difference": -0.195, "mean_absolute_difference_as_percent_of_the_mean_size": 24.5, "mean_absolute_difference_in_changes_between_members_as_percent_of_their_mean_size": 1.4}, "ωB97M-V on a cluster against r²SCAN+rVV10": {"on_each_member's_sign": {"agree": 2, "disagree": 0}, "on_each_pair's_order": {"agree": 1, "disagree": 0}, "mean_difference": 0.165, "mean_absolute_difference_as_percent_of_the_mean_size": 20.8, "mean_absolute_difference_in_changes_between_members_as_percent_of_their_mean_size": 1.4}}}, {"quantity": "the largest rise on the whole way from the reactants to the products, any desorption included, in eV", "methods_and_checks": ["Plane-wave PAW DFT on slabs in VASP 6.6.1, with no zero-point terms. A learned potential proposed the structures, r²SCAN+rVV10 converged them, and any other method is a single point on those. This sort of step missed our check against measurements. Against 4 measured apparent activation energies, of silanes with silica's OH and of water with Al–CH₃, with zero-point terms added, r²SCAN+rVV10 was off by 0.27 eV on average (31% of their mean size), and too low in 2. On the same structures the error was 0.26 eV (30%) in HSE06-D3(BJ), 0.28 eV (33%) in rev-vdW-DF2, 0.48 eV (56%) in RPBE. Of 5 differences over 0.3 eV between those cases, r²SCAN+rVV10 had the right sign in 3, and was off by 0.45 eV (55%) on average. One reference was measured in supercritical CO₂, and one is our slope through two measured rates. No barrier of a metal precursor, or on a nitride, was checked. As a rough test of energies, one molecule's ligand exchanges in r²SCAN+rVV10 released this share of a whole cycle's measured heat, which includes the film's condensation: 72% for Al₂O₃. These checks, and any counts of repeated searches, are from calculations in our DFT code, another code. On our DFT code's structures for 81 cases, VASP's barriers and energies differed from that code's by a mean 0.016 eV in r²SCAN+rVV10 (1.4% of their mean size), by 0.009 eV or less in HSE06-D3(BJ) and RPBE (under 1%), and by 0.031 eV in rev-vdW-DF2 (3%). In the 38 quickest of 64 cases that were repeated whole, r²SCAN+rVV10's values differed by a median 0.013 eV (1%). But three of those searches ended with another path or site, and had values up to fourfold, or 1.5 eV, apart. RPBE has no dispersion term, so can put a state that dispersion binds, as it does a large adsorbed molecule, far too high. The methods' agreement is therefore also counted without it. A value “on a cluster” is a hybrid's on the slab, corrected to the named method on a cluster that is cut from it, and so isn't independent of that hybrid's."], "members": [{"member": "H₂", "r²SCAN+rVV10": 1.45, "CCSD(T) on a cluster": 1.35, "HSE06-D3(BJ)": 1.34, "rev-vdW-DF2": 1.26, "RPBE": 1.13, "ωB97M-V on a cluster": 1.32}, {"member": "H₂O₂", "note": "Its own record lists a doubt.", "r²SCAN+rVV10": 0.74, "HSE06-D3(BJ)": 0.7, "rev-vdW-DF2": 0.66, "RPBE": 0.25, "ωB97M-V on a cluster": 0.73}, {"member": "N₂H₄", "note": "Its value was withheld."}], "agreement": {"margin": 0.03, "all methods but CCSD(T) on a cluster and RPBE and ωB97M-V on a cluster": {"on_each_member's_sign": {"agree": 2, "disagree": 0}, "on_each_pair's_order": {"agree": 1, "disagree": 0}}, "all methods": {"on_each_member's_sign": {"agree": 2, "disagree": 0}, "on_each_pair's_order": {"agree": 1, "disagree": 0}}, "HSE06-D3(BJ) against r²SCAN+rVV10": {"on_each_member's_sign": {"agree": 2, "disagree": 0}, "on_each_pair's_order": {"agree": 1, "disagree": 0}, "mean_difference": -0.075, "mean_absolute_difference_as_percent_of_the_mean_size": 6.8, "mean_absolute_difference_in_changes_between_members_as_percent_of_their_mean_size": 9.9}, "rev-vdW-DF2 against r²SCAN+rVV10": {"on_each_member's_sign": {"agree": 2, "disagree": 0}, "on_each_pair's_order": {"agree": 1, "disagree": 0}, "mean_difference": -0.135, "mean_absolute_difference_as_percent_of_the_mean_size": 12.3, "mean_absolute_difference_in_changes_between_members_as_percent_of_their_mean_size": 15.5}, "RPBE against r²SCAN+rVV10": {"on_each_member's_sign": {"agree": 2, "disagree": 0}, "on_each_pair's_order": {"agree": 1, "disagree": 0}, "mean_difference": -0.405, "mean_absolute_difference_as_percent_of_the_mean_size": 37.0, "mean_absolute_difference_in_changes_between_members_as_percent_of_their_mean_size": 23.9}, "ωB97M-V on a cluster against r²SCAN+rVV10": {"on_each_member's_sign": {"agree": 2, "disagree": 0}, "on_each_pair's_order": {"agree": 1, "disagree": 0}, "mean_difference": -0.07, "mean_absolute_difference_as_percent_of_the_mean_size": 6.4, "mean_absolute_difference_in_changes_between_members_as_percent_of_their_mean_size": 16.9}}}, {"quantity": "the saddle's energy from the gas, in eV", "methods_and_checks": ["Plane-wave PAW DFT on slabs in VASP 6.6.1, with no zero-point terms. A learned potential proposed the structures, r²SCAN+rVV10 converged them, and any other method is a single point on those. This sort of step missed our check against measurements. Against 4 measured apparent activation energies, of silanes with silica's OH and of water with Al–CH₃, with zero-point terms added, r²SCAN+rVV10 was off by 0.27 eV on average (31% of their mean size), and too low in 2. On the same structures the error was 0.26 eV (30%) in HSE06-D3(BJ), 0.28 eV (33%) in rev-vdW-DF2, 0.48 eV (56%) in RPBE. Of 5 differences over 0.3 eV between those cases, r²SCAN+rVV10 had the right sign in 3, and was off by 0.45 eV (55%) on average. One reference was measured in supercritical CO₂, and one is our slope through two measured rates. No barrier of a metal precursor, or on a nitride, was checked. As a rough test of energies, one molecule's ligand exchanges in r²SCAN+rVV10 released this share of a whole cycle's measured heat, which includes the film's condensation: 72% for Al₂O₃. These checks, and any counts of repeated searches, are from calculations in our DFT code, another code. On our DFT code's structures for 81 cases, VASP's barriers and energies differed from that code's by a mean 0.016 eV in r²SCAN+rVV10 (1.4% of their mean size), by 0.009 eV or less in HSE06-D3(BJ) and RPBE (under 1%), and by 0.031 eV in rev-vdW-DF2 (3%). In the 38 quickest of 64 cases that were repeated whole, r²SCAN+rVV10's values differed by a median 0.013 eV (1%). But three of those searches ended with another path or site, and had values up to fourfold, or 1.5 eV, apart. RPBE has no dispersion term, so can put a state that dispersion binds, as it does a large adsorbed molecule, far too high. The methods' agreement is therefore also counted without it. A value “on a cluster” is a hybrid's on the slab, corrected to the named method on a cluster that is cut from it, and so isn't independent of that hybrid's."], "members": [{"member": "H₂", "r²SCAN+rVV10": 1.07, "CCSD(T) on a cluster": 1.29, "HSE06-D3(BJ)": 1.08, "rev-vdW-DF2": 1.02, "RPBE": 1.13, "ωB97M-V on a cluster": 1.25}, {"member": "H₂O₂", "note": "Its own record lists a doubt.", "r²SCAN+rVV10": -0.53, "HSE06-D3(BJ)": -0.3, "rev-vdW-DF2": -0.53, "RPBE": 0.03, "ωB97M-V on a cluster": -0.25}, {"member": "N₂H₄", "note": "Its value was withheld."}], "agreement": {"margin": 0.03, "all methods but CCSD(T) on a cluster and RPBE and ωB97M-V on a cluster": {"on_each_member's_sign": {"agree": 2, "disagree": 0}, "on_each_pair's_order": {"agree": 1, "disagree": 0}}, "all methods": {"on_each_member's_sign": {"agree": 1, "disagree": 0, "too_close_to_tell": 1}, "on_each_pair's_order": {"agree": 1, "disagree": 0}}, "HSE06-D3(BJ) against r²SCAN+rVV10": {"on_each_member's_sign": {"agree": 2, "disagree": 0}, "on_each_pair's_order": {"agree": 1, "disagree": 0}, "mean_difference": 0.12, "mean_absolute_difference_as_percent_of_the_mean_size": 15.0, "mean_absolute_difference_in_changes_between_members_as_percent_of_their_mean_size": 13.8}, "rev-vdW-DF2 against r²SCAN+rVV10": {"on_each_member's_sign": {"agree": 2, "disagree": 0}, "on_each_pair's_order": {"agree": 1, "disagree": 0}, "mean_difference": -0.025, "mean_absolute_difference_as_percent_of_the_mean_size": 3.1, "mean_absolute_difference_in_changes_between_members_as_percent_of_their_mean_size": 3.1}, "RPBE against r²SCAN+rVV10": {"on_each_member's_sign": {"agree": 1, "disagree": 0, "too_close_to_tell": 1}, "on_each_pair's_order": {"agree": 1, "disagree": 0}, "mean_difference": 0.31, "mean_absolute_difference_as_percent_of_the_mean_size": 38.7, "mean_absolute_difference_in_changes_between_members_as_percent_of_their_mean_size": 31.3}, "ωB97M-V on a cluster against r²SCAN+rVV10": {"on_each_member's_sign": {"agree": 2, "disagree": 0}, "on_each_pair's_order": {"agree": 1, "disagree": 0}, "mean_difference": 0.23, "mean_absolute_difference_as_percent_of_the_mean_size": 28.8, "mean_absolute_difference_in_changes_between_members_as_percent_of_their_mean_size": 6.3}}}, {"quantity": "the adsorption energy, in eV", "methods_and_checks": ["Plane-wave PAW DFT on slabs in VASP 6.6.1, with no zero-point terms. A learned potential proposed the structures, r²SCAN+rVV10 converged them, and any other method is a single point on those. This sort of step missed our check against measurements. Against 4 measured apparent activation energies, of silanes with silica's OH and of water with Al–CH₃, with zero-point terms added, r²SCAN+rVV10 was off by 0.27 eV on average (31% of their mean size), and too low in 2. On the same structures the error was 0.26 eV (30%) in HSE06-D3(BJ), 0.28 eV (33%) in rev-vdW-DF2, 0.48 eV (56%) in RPBE. Of 5 differences over 0.3 eV between those cases, r²SCAN+rVV10 had the right sign in 3, and was off by 0.45 eV (55%) on average. One reference was measured in supercritical CO₂, and one is our slope through two measured rates. No barrier of a metal precursor, or on a nitride, was checked. As a rough test of energies, one molecule's ligand exchanges in r²SCAN+rVV10 released this share of a whole cycle's measured heat, which includes the film's condensation: 72% for Al₂O₃. These checks, and any counts of repeated searches, are from calculations in our DFT code, another code. On our DFT code's structures for 81 cases, VASP's barriers and energies differed from that code's by a mean 0.016 eV in r²SCAN+rVV10 (1.4% of their mean size), by 0.009 eV or less in HSE06-D3(BJ) and RPBE (under 1%), and by 0.031 eV in rev-vdW-DF2 (3%). In the 38 quickest of 64 cases that were repeated whole, r²SCAN+rVV10's values differed by a median 0.013 eV (1%). But three of those searches ended with another path or site, and had values up to fourfold, or 1.5 eV, apart. RPBE has no dispersion term, so can put a state that dispersion binds, as it does a large adsorbed molecule, far too high. The methods' agreement is therefore also counted without it. A value “on a cluster” is a hybrid's on the slab, corrected to the named method on a cluster that is cut from it, and so isn't independent of that hybrid's."], "members": [{"member": "H₂", "r²SCAN+rVV10": -0.08, "CCSD(T) on a cluster": -0.05, "HSE06-D3(BJ)": -0.07, "rev-vdW-DF2": -0.05, "RPBE": 0.17, "ωB97M-V on a cluster": -0.07}, {"member": "H₂O₂", "note": "Its own record lists a doubt.", "r²SCAN+rVV10": -0.97, "HSE06-D3(BJ)": -0.79, "rev-vdW-DF2": -0.85, "RPBE": -0.21, "ωB97M-V on a cluster": -0.84}, {"member": "N₂H₄", "note": "Its own record lists a doubt.", "r²SCAN+rVV10": -1.18, "HSE06-D3(BJ)": -1.06, "rev-vdW-DF2": -1.07, "RPBE": -0.32, "ωB97M-V on a cluster": -1.1}], "agreement": {"margin": 0.03, "all methods but CCSD(T) on a cluster and RPBE and ωB97M-V on a cluster": {"on_each_member's_sign": {"agree": 3, "disagree": 0}, "on_each_pair's_order": {"agree": 3, "disagree": 0}}, "all methods": {"on_each_member's_sign": {"agree": 2, "disagree": 1}, "on_each_pair's_order": {"agree": 3, "disagree": 0}}, "HSE06-D3(BJ) against r²SCAN+rVV10": {"on_each_member's_sign": {"agree": 3, "disagree": 0}, "on_each_pair's_order": {"agree": 3, "disagree": 0}, "mean_difference": 0.103, "mean_absolute_difference_as_percent_of_the_mean_size": 13.9, "mean_absolute_difference_in_changes_between_members_as_percent_of_their_mean_size": 15.5}, "rev-vdW-DF2 against r²SCAN+rVV10": {"on_each_member's_sign": {"agree": 3, "disagree": 0}, "on_each_pair's_order": {"agree": 3, "disagree": 0}, "mean_difference": 0.0867, "mean_absolute_difference_as_percent_of_the_mean_size": 11.7, "mean_absolute_difference_in_changes_between_members_as_percent_of_their_mean_size": 8.2}, "RPBE against r²SCAN+rVV10": {"on_each_member's_sign": {"agree": 2, "disagree": 1}, "on_each_pair's_order": {"agree": 3, "disagree": 0}, "mean_difference": 0.623, "mean_absolute_difference_as_percent_of_the_mean_size": 83.9, "mean_absolute_difference_in_changes_between_members_as_percent_of_their_mean_size": 55.5}, "ωB97M-V on a cluster against r²SCAN+rVV10": {"on_each_member's_sign": {"agree": 3, "disagree": 0}, "on_each_pair's_order": {"agree": 3, "disagree": 0}, "mean_difference": 0.0733, "mean_absolute_difference_as_percent_of_the_mean_size": 9.9, "mean_absolute_difference_in_changes_between_members_as_percent_of_their_mean_size": 10.9}}}, {"quantity": "the reaction energy, in eV", "methods_and_checks": ["Plane-wave PAW DFT on slabs in VASP 6.6.1, with no zero-point terms. A learned potential proposed the structures, r²SCAN+rVV10 converged them, and any other method is a single point on those. This sort of step missed our check against measurements. Against 4 measured apparent activation energies, of silanes with silica's OH and of water with Al–CH₃, with zero-point terms added, r²SCAN+rVV10 was off by 0.27 eV on average (31% of their mean size), and too low in 2. On the same structures the error was 0.26 eV (30%) in HSE06-D3(BJ), 0.28 eV (33%) in rev-vdW-DF2, 0.48 eV (56%) in RPBE. Of 5 differences over 0.3 eV between those cases, r²SCAN+rVV10 had the right sign in 3, and was off by 0.45 eV (55%) on average. One reference was measured in supercritical CO₂, and one is our slope through two measured rates. No barrier of a metal precursor, or on a nitride, was checked. As a rough test of energies, one molecule's ligand exchanges in r²SCAN+rVV10 released this share of a whole cycle's measured heat, which includes the film's condensation: 72% for Al₂O₃. These checks, and any counts of repeated searches, are from calculations in our DFT code, another code. On our DFT code's structures for 81 cases, VASP's barriers and energies differed from that code's by a mean 0.016 eV in r²SCAN+rVV10 (1.4% of their mean size), by 0.009 eV or less in HSE06-D3(BJ) and RPBE (under 1%), and by 0.031 eV in rev-vdW-DF2 (3%). In the 38 quickest of 64 cases that were repeated whole, r²SCAN+rVV10's values differed by a median 0.013 eV (1%). But three of those searches ended with another path or site, and had values up to fourfold, or 1.5 eV, apart. RPBE has no dispersion term, so can put a state that dispersion binds, as it does a large adsorbed molecule, far too high. The methods' agreement is therefore also counted without it. A value “on a cluster” is a hybrid's on the slab, corrected to the named method on a cluster that is cut from it, and so isn't independent of that hybrid's."], "members": [{"member": "H₂", "r²SCAN+rVV10": 1.36, "CCSD(T) on a cluster": 1.27, "HSE06-D3(BJ)": 1.27, "rev-vdW-DF2": 1.2, "RPBE": 0.97, "ωB97M-V on a cluster": 1.22}, {"member": "H₂O₂", "note": "Its own record lists a doubt.", "r²SCAN+rVV10": -0.25, "HSE06-D3(BJ)": -0.1, "rev-vdW-DF2": -0.3, "RPBE": -0.19, "ωB97M-V on a cluster": -0.24}, {"member": "N₂H₄", "note": "Its own record lists a doubt.", "r²SCAN+rVV10": 1.19, "HSE06-D3(BJ)": 1.2, "rev-vdW-DF2": 1.06, "RPBE": 0.99}], "agreement": {"margin": 0.03, "all methods but CCSD(T) on a cluster and RPBE and ωB97M-V on a cluster": {"on_each_member's_sign": {"agree": 3, "disagree": 0}, "on_each_pair's_order": {"agree": 3, "disagree": 0}}, "all methods": {"on_each_member's_sign": {"agree": 3, "disagree": 0}, "on_each_pair's_order": {"agree": 2, "disagree": 0, "too_close_to_tell": 1}}, "HSE06-D3(BJ) against r²SCAN+rVV10": {"on_each_member's_sign": {"agree": 3, "disagree": 0}, "on_each_pair's_order": {"agree": 3, "disagree": 0}, "mean_difference": 0.0233, "mean_absolute_difference_as_percent_of_the_mean_size": 8.9, "mean_absolute_difference_in_changes_between_members_as_percent_of_their_mean_size": 14.9}, "rev-vdW-DF2 against r²SCAN+rVV10": {"on_each_member's_sign": {"agree": 3, "disagree": 0}, "on_each_pair's_order": {"agree": 3, "disagree": 0}, "mean_difference": -0.113, "mean_absolute_difference_as_percent_of_the_mean_size": 12.1, "mean_absolute_difference_in_changes_between_members_as_percent_of_their_mean_size": 6.8}, "RPBE against r²SCAN+rVV10": {"on_each_member's_sign": {"agree": 3, "disagree": 0}, "on_each_pair's_order": {"agree": 2, "disagree": 0, "too_close_to_tell": 1}, "mean_difference": -0.177, "mean_absolute_difference_as_percent_of_the_mean_size": 23.2, "mean_absolute_difference_in_changes_between_members_as_percent_of_their_mean_size": 28.0}, "ωB97M-V on a cluster against r²SCAN+rVV10": {"on_each_member's_sign": {"agree": 2, "disagree": 0}, "on_each_pair's_order": {"agree": 1, "disagree": 0}, "mean_difference": -0.065, "mean_absolute_difference_as_percent_of_the_mean_size": 9.3, "mean_absolute_difference_in_changes_between_members_as_percent_of_their_mean_size": 9.3}}}]}